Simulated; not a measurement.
{"formula": "Mo3P", "space_group": "I-42m", "property": "orbital make-up of the electronic states", "method": {"name": "r²SCAN, with Löwdin's projections of the states", "program": "our DFT code", "known_error": "In our tests on 61 crystals, our DFT code and VASP agreed within 0.05 eV on a centre and 1 point on a share nine times in ten, but another choice of orbitals often changes a share by 10 to 60% of itself, and typically moves a centre by 0.1 eV, or by 0.3 for an early metal's d and 0.7 for a metal's p."}, "notes": ["Our DFT code projects the states on free atoms' orbitals, made orthogonal by Löwdin's method, and our own script averages over energy, so counts and shares are approximate.", "A shell's centre is the mean energy of the middle 80% of its filled states, over all its element's atoms, and its marks are the means around their 10% and 90% points. Its count includes its share of the bonds, so a formally empty shell has one too.", "Energies are from the Fermi level, and states are counted down to −17 eV. A shell may have gaps between its marks, so its centre is a mean and needn't be a level. Weight in a distant band can pull a mark far out, and the centre too.", "Densities of states are of both spins, and are converged to about 5%, except beside narrow peaks and in dips. Those at the Fermi level are averaged over about 0.1 eV, so beside a steep edge they take in its tail.", "The rest of the states lies in shells that aren't named, such as most elements' outer s, or in no orbital, as between the atoms. Most metals' empty p shells aren't projected on, so their neighbours' counts and shares take in part of that weight."], "values": {"filled_shells": {"Mo 4d": {"electrons_per_atom": 5.3, "centre_eV": -2.96, "lower_mark_eV": -6.1, "upper_mark_eV": -0.7}, "P 3p": {"electrons_per_atom": 3.4, "centre_eV": -5.67, "lower_mark_eV": -7.1, "upper_mark_eV": -2.8}}, "states_at_the_fermi_level_per_eV_per_atom": 0.7, "mean_states_per_eV_per_atom_in_ranges_from_the_fermi_level": {"−1.5 to 0 eV": 0.68, "−0.3 to 0 eV": 0.6, "0 to 0.3 eV": 0.74, "0 to 1.5 eV": 0.82}, "shares_at_the_fermi_level_percent": {"Mo 4d": 91, "P 3p": 3, "the rest": 6}, "states_at_the_fermi_level_per_eV_per_atom_of_its_element": {"Mo 4d": 0.86, "P 3p": 0.082}}, "structure": {"cell": {"a": 9.799, "c": 4.817}, "sites": [["Mo", "8f", 0.355, 0, 0], ["Mo", "8i", 0.0923, 0.0923, 0.2334], ["Mo", "8i", 0.2011, 0.2011, 0.7332], ["P", "8g", 0.2916, 0, 0.5]], "relaxed_in": "r²SCAN", "starting_structure": "a measured one from the Crystallography Open Database"}, "ground_state": {"method": "r²SCAN", "program": "our DFT code", "energy_above_hull_meV_per_atom": 0, "magnetic_order": "none"}, "notes_on_the_results": {"notes": ["Within 1.5 eV of the Fermi level the density of states, per eV and atom and averaged over about 0.1 eV, is highest (1.12) at −1.10 eV. Within 1.5 eV of the Fermi level it is lowest (0.44) at −0.60 eV."]}, "run_times": {"this_property": ["Our DFT code, r²SCAN single point with density of states (16 atoms, 8×8×8 k-mesh, 15×15×15 k-mesh for the density of states): 2.9 min on 16 vCPUs (AMD EPYC)."]}}